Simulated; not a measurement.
{"formula": "HgBeSe2", "space_group": "I-42d", "property": "point defect", "of": {"defect": "Li on Be's site"}, "method": {"name": "r²SCAN supercell at one k-point, searched from several starting structures in PBEsol, corrected for its size, and set against HSE06's band edges", "program": "VASP 6.6.1, with our DFT code for the band edges and the permittivity, and pydefect 0.10.1 for the correction", "known_error": "Twenty-four acceptors' levels were 0.26 eV from measured ones on average, and mostly too deep; formation energies were 0.5 eV off for Schottky and Frenkel pairs, nearly all in halides, and a like calculation of neutral oxygen vacancies was 0.8 eV off."}, "notes": ["Charges from +3 to −1 were calculated, in a supercell of 48 atoms whose images lie 10.6 Å apart. There, at one mean-value k-point, away from Γ, VASP relaxed 14 defect structures with PBEsol, and then, with r²SCAN, the best at each charge that the defect held. A relaxation stops, often at its first step in the second functional, once it is predicted to gain under 4 meV more in the first or 8 meV in the second, and that gain is counted. One that runs out of steps may have up to 50 meV left. The size correction (after Kumagai and Oba) uses a static permittivity of 14.3 to 17.9 by axis.", "The remaining notes are on the crystal's structure and ground state.", "The gap in r²SCAN is typically 20 to 30% too narrow, by our tests."], "caution": "Some of these results are doubtful; see the notes after them.", "values": {"host_band_gap_eV": 1.86, "stable_charges": [1, -1], "further_charges_may_be_stable": true, "transition_levels": [{"charges": "+1/-1", "above_valence_band_eV": 0.08, "below_conduction_band_eV": 1.78}], "formation_energy_with_fermi_level_at_valence_band_top_eV": {"+3": 1.94, "+2": 1.31, "+1": 0.95, "-1": 1.11}, "formation_energy_with_fermi_level_in_mid_gap_eV": 0.18, "growth_for_these_energies": {"favours_the_defect": "most", "chemical_potentials_from_elements_at_0_K_eV": {"Li": -2.14, "Be": -1.88}, "in_equilibrium_with": ["the phases into which the crystal would decompose, in its place", "elemental Se", "solid BeSe from the Materials Project", "solid Li₂Se from the Materials Project"]}}, "structure": {"cell": {"a": 5.743, "c": 10.849}, "sites": [["Hg", "4a", 0, 0, 0], ["Be", "4b", 0, 0, 0.5], ["Se", "8d", 0.3128, 0.25, 0.125]], "relaxed_in": "r²SCAN", "starting_structure": "a calculated one from the Alexandria database"}, "ground_state": {"method": "r²SCAN", "program": "our DFT code", "energy_above_hull_meV_per_atom": 30, "magnetic_order": "none"}, "notes_on_the_results": {"notes": ["Aligned by the mean electrostatic potential, HSE06's valence-band top lies 0.29 eV below r²SCAN's, and its conduction-band bottom 0.18 eV above r²SCAN's, whose gap is 1.38 eV with the supercell's settings. These values leave out spin–orbit coupling, which narrows the ground state's gap by 0.08 eV. Unless it is said below, a deep level stays put while those edges move, so its depth changes by that edge's shift.", "The level (+1/−1) takes more than one electron at once, but there the charge 0 lies 0.01 eV higher with its hole self-trapped (and its self-interaction taken out), so near that a negative U isn't shown.", "At a charge of −1, it has 4 Se at 2.41 Å, where Be had 4 Se at 2.25 Å. At a charge of +1, it has 4 Se at 2.31 to 2.43 Å, where Be had 4 Se at 2.25 Å, and lies 0.4 Å off the site, and two Se have formed a bond of 2.46 Å.", "These energies put the crystal 30 meV per atom above its competing phases of other formulas, which is within the functional's error, so it is taken as level with them, which narrows the chemical potentials' range or fixes them.", "These further numbers aren't settled. The distortion that traps the hole costs 0.50 eV, so that its light would peak at 1.29 eV.", "With the Fermi level at the valence-band top, the formation energy is 1.04 eV at a charge of 0. By these runs that charge is never stable.", "With the Fermi level less than 0.75 eV below the conduction-band bottom its energy is below zero, so it would form until it had pushed the Fermi level back.", "At a charge of +3 and +2, where it isn't stable, the last carriers may be the band's own, which only so small a cell holds near the defect. The level (+1/−1) lies inside r²SCAN's own valence band, and would leave the gap if it moved with that edge to HSE06's. The level (+1/−1) lies so near the valence-band top that the charge +1 may not be stable. This Li has no valence electron left to give once the defect's charge is −1, so at +1 the further holes are on the host's atoms. Only the nearest neighbours are listed, so longer bonds may be left out."]}, "run_times": {"this_property": ["Our DFT code, r²SCAN single point (8 atoms, 75 k-points): 6 s on 4 vCPUs (AMD EPYC).", "Our DFT code, HSE06 single point with band energies (8 atoms, 75 k-points, bands at 1 k-point): 32 s on 16 vCPUs (AMD EPYC).", "Our DFT code, r²SCAN single point with band energies (8 atoms, 5×5×5 k-mesh, bands at 4 k-points): 8 s on 4 vCPUs (AMD EPYC).", "Our DFT code, r²SCAN DFPT Γ-point phonons, permittivity and Born charges with their ground state (8 atoms, 147 k-points, further k-points of its own for the field's response): 46 s on 16 vCPUs (AMD EPYC).", "pydefect, finite-size charge corrections, 18 runs: 2 to 6 s each on 4 vCPUs (Intel Xeon), summing to 51 s.", "Its runs, timed or not, include those on the perfect crystal, and any on an element, but not those behind its hull of competing phases."]}}